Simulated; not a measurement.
{"formula": "WF5", "space_group": "C2/c", "property": "band gap", "method": {"name": "HSE06, without phonons or spin–orbit coupling", "program": "dft", "known_error": "In our one test on a magnet of a 4d or 5d metal HSE06's gap was about 2 eV wider than the measured one, and in 44 magnetic insulators of 3d metals it missed by 0.7 eV on average."}, "notes": ["Those differ slightly, which adds to the error of any difference between the runs, and can by itself fail a check.", "The least direct gap is taken within one spin.", "HSE06's band edges were sought on its k-mesh, at points where the ground state's bands lie at or near their edges, and where its own levels pointed to a narrower gap. So a place that symmetry doesn't fix is usually taken from those bands, and is only rough.", "Spin–orbit coupling, which is left out, may change this gap.", "An atomic sphere holds only a third to three quarters of a 4d or 5d ion's spin.", "Coordinates of k are in the reciprocal axes of the conventional cell.", "The remaining notes are on the crystal's structure and ground state.", "The magnetic orders were compared without spin–orbit coupling, which is strong on W, and can change which is lowest.", "r²SCAN+U+rVV10 can choose the wrong magnetic order, or give one to a crystal that really has none.", "A U can give moments to a compound with one d electron that really has none, as it does the metal SrVO₃, and VO₂, whose ions really pair."], "caution": "The crystal's structure or ground state is in some doubt; see the notes after the results.", "structure": {"cell": {"a": 9.582, "b": 4.77, "c": 7.531, "beta": 113.71}, "sites": [["W", "4a", 0, 0, 0], ["F", "4e", 0, 0.1538, 0.25], ["F", "8f", 0.0956, 0.3183, 0.9558], ["F", "8f", 0.1934, 0.1394, 0.6391]], "relaxed_in": "r²SCAN+U+rVV10 (U = 3 eV on W)", "starting_structure": "a calculated one from the Materials Project"}, "values": {"band_gap_eV": 1.65, "gap_type": "indirect", "valence_top_at": "near k = (0.46, 0.03, −0.27)", "conduction_bottom_at": "near k = (1, 0.33, 0)", "least_direct_gap_eV": 1.72, "least_direct_gap_at": "Γ", "band_gap_with_spin_orbit_eV": null, "sizes_of_the_largest_moments_within_atomic_spheres_μB": {"W": 0.41}}, "ground_state": {"method": "r²SCAN+U+rVV10", "program": "dft", "energy_above_hull_meV_per_atom": 56, "band_gap_eV": 1.74, "band_gap_with_spin_orbit_eV": 1.73, "magnetic_order": "ferromagnetic", "kind_of_order_is_decided_in_this_method": false}, "notes_on_the_results": {"notes": ["Both edges belong to the majority spin.", "HSE06 with spin–orbit coupling isn't set up here for magnets. The change that the coupling makes in r²SCAN+U+rVV10 would leave a gap of 1.64 eV, but what it does to this partly filled shell there needn't hold in HSE06.", "The remaining notes are on the crystal's structure and ground state.", "The crystal's relaxation moved far from the starting structure.", "Another structure of this formula, one built by analogy with a form of MoF₅, in space group C2/m, lies 53 meV per atom below the crystal.", "The magnetic order is undecided, since the lowest states are too close to rank with confidence.", "The gap depends on the order: in r²SCAN+U+rVV10 and on the same k-points, another state, with opposed spins and no net moment, has a gap that is 0.06 eV wider.", "The gap in r²SCAN+U+rVV10 may be too narrow, but a U on Mo or W can also open a gap in a crystal that is really a metal."]}, "run_times": {"this_property": ["HSE06 single point with band energies (12 atoms, 60 k-points, bands at 5 k-points, spin-polarised): 50 s on 16 vCPUs (Intel Xeon).", "PBEsol+U single point, 2 runs (12 atoms, 18 k-points, spin-polarised): 6 to 7 s each on 4 vCPUs.", "PBEsol+U search for the lowest filling of the orbitals (12 atoms, 18 k-points, spin-polarised, light settings): 58 s on 4 vCPUs (AMD EPYC).", "HSE06 single point with band energies (12 atoms, 60 k-points, bands at 5 k-points, spin-polarised): 2.8 min on 16 vCPUs (AMD EPYC).", "Together these used 63 vCPU-minutes."]}}